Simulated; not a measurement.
{"formula": "BaPuO4", "space_group": "Pbcm", "property": "magnetic ground state among collinear orders", "method": {"name": "r²SCAN+U (U = 1 eV on Pu)", "program": "dft", "known_error": "Our tests don't give its error for the magnetic order of a compound of Np or Pu, and it can choose the wrong order, or give one to a crystal that really has none."}, "notes": ["The moments are spins alone, and a site's is that within a sphere whose radius is about 0.4 of its atom's shortest bond.", "A label such as O1 counts that element's sites, in the structure's order.", "The values with spin–orbit coupling rest on a further run, with no atom moved and the spins started along c. All the others leave it out. A small change in an actinide's spin doesn't show that the coupling matters little.", "The moments on plutonium are the spins alone, without the orbital moment, which opposes the spin and is usually as large or larger. The real moments on plutonium, and their order, may be quite different, or they may vanish.", "With spin–orbit coupling a gap in r²SCAN+U is usually too narrow, so it needn't be nearer the real one than the gap without."], "caution": "Some of these results are doubtful; see the notes after them.", "structure": {"cell": {"a": 5.646, "b": 8.151, "c": 8.277}, "sites": [["Ba", "4d", 0.47, 0.2003, 0.25], ["Pu", "4a", 0, 0, 0], ["O", "4c", 0.1548, 0.25, 0], ["O", "4d", 0.1201, 0.5253, 0.25], ["O", "8e", 0.2917, 0.5743, 0.571]], "relaxed_in": "r²SCAN+U (U = 1 eV on Pu)", "starting_structure": "a calculated one from the Alexandria database"}, "values": {"magnetic_order": "ferromagnetic", "kind_of_order_is_decided_in_this_method": false, "net_moment_μB_per_formula_unit": 2.0, "magnetisation_T": 0.24, "site_moments_μB": {"Pu": 1.87, "O1": -0.08, "O2": -0.1, "O3": -0.11}, "with_spin_orbit": {"sizes_of_spin_moments_μB": {"Pu": 1.72}, "net_spin_moment_μB_per_formula_unit": 1.89}, "without_it_on_the_same_k_points": {"sizes_of_spin_moments_μB": {"Pu": 1.87}, "net_spin_moment_μB_per_formula_unit": 2.0}, "list_of_orders": [{"order": "spins opposed in none of the Pu–Pu pairs at 4.08 Å, none at 4.14 Å and all at 5.65 Å", "energy_meV_per_magnetic_atom": -0.2}, {"order": "parallel spins", "energy_meV_per_magnetic_atom": 0}, {"order": "spins opposed in half of the Pu–Pu pairs at 4.08 Å, none at 4.14 Å and all at 5.65 Å", "energy_meV_per_magnetic_atom": 6.0}, {"order": "spins opposed in half of the Pu–Pu pairs at 4.08 Å, none at 4.14 Å and none at 5.65 Å", "energy_meV_per_magnetic_atom": 6.0}, {"order": "spins opposed in none of the Pu–Pu pairs at 4.08 Å, all at 4.14 Å and none at 5.65 Å", "energy_meV_per_magnetic_atom": 21}]}, "ground_state": {"method": "r²SCAN+U", "program": "dft", "energy_above_hull_meV_per_atom": 0}, "notes_on_the_results": {"notes": ["By their coarse meshes of k-points, the list's energies can be several meV off.", "The magnetic order is undecided, since the lowest states are too close to rank with confidence. One of them has opposed spins and no net moment, and the values are for another. The pairs that O bridges at over 140° are Pu–O–Pu at 4.14 Å (142°).", "No state is clearly lower than this one, of those found from 19 collinear starts. The list's distances and energies, per Pu, are from rougher runs with fewer k-points, on the structure relaxed from parallel spins. With the full k-points, and relaxed only where that promised a gain, the best other state lies 0.1 meV per Pu lower. That is so slight that parallel spins are shown by convention. The list leaves out further states, from +10.9 up.", "The electrons with a U may settle in several states, and this is the lowest that a search found in this cell."]}}